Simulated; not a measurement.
{"material": "amorphous GaNdO₃ on Si", "family": "amorphous insulators on silicon, germanium and other cubic channels", "design": {"channel": "Si", "host": "Nd", "guest": "Ga", "share": 0.5, "nitrogen": 0}, "what": "one cell of amorphous GaNdO₃", "formula": "Ga21Nd21O63", "method": "Quenched from the melt with the learned potential PET-MAD, which also gave the vibrations, and relaxed with its cell in r²SCAN (our DFT code). The gap with vibrations is from one snapshot, so its difference from the gap at rest is noisy. A gap is at Γ. It passes over one filled level for every 20 anions, and up to as many empty ones that are spread over fewer than ten atoms. The optical permittivity is from r²SCAN in VASP.", "check_against_measurements": {"summary": "This method failed its check, against internal photoemission from one group on 12 channels and photoemission from seven groups on silicon. Between channels, a change in the insulator's conduction edge over the channel's valence edge was 0.68 eV off (root mean square), where 0.5 was allowed and predicting no change gives 0.70. A change of insulator was 0.69 eV off for electrons, against 0.64, and 0.87 for holes, against 0.92. Without silica, both were about twice as far off as predicting no change. Against internal photoemission, the conduction edges of insulators other than silica lay 0.5 eV too low on silicon, on average, and 0.5 eV too high on germanium. Barriers for holes were 0.7 eV too high on average, and Al₂O₃'s and HfO₂'s on silicon 0.9 to 2.3 eV too high. Nine of the alloy channels weren't compared, SiGe among them. The channel's gap, which the barrier for electrons subtracts, is unchecked, as are the density, the permittivity and the bonds.", "properties": {}}, "known_limit": "Where our DFT code holds a lanthanide's 4f shell in the core, it uses pslibrary's PAW files with an added f projector. That projector was set by agreement with VASP, so a repeat in VASP isn't wholly independent.", "caveats": ["The learned potential treated Nd as La. DFT has Nd with its 4f shell in the core, so the edges leave out any 4f levels.", "By our own rule, a cell is partly crystallised if its cations' strongest Bragg peak is over half a perfect crystal's. Glassy ones have 0.15 to 0.4 of it, and some lie between.", "The hybrid's gaps of these glasses can miss those of real films by about 2 eV either way. Silica's is 9.9 eV against a measured 8.9 (Afanas'ev and Stesmans, 2000)."], "quench_ps": 13.8, "partly_crystallised": false, "density_g_cm3": 6.088, "optical_permittivity_zz": 3.821, "gap_ev": {"r2scan": 3.584, "hse06": 4.612, "dielectric_dependent_pbe0": 5.456, "dielectric_dependent_pbe0_with_vibrations": 5.121}, "cations": {"Ga": {"anions_around": 4.238, "median_bond_angstrom": 1.861}, "Nd": {"anions_around": 6.857, "median_bond_angstrom": 2.453}}, "largest_force_left_ev_angstrom": 0.043, "structure_from_learned_potential": {"lattice_angstrom": [[11.614, 0.0, 0.0], [0.0, 11.614, 0.0], [0.0, 0.0, 11.614]], "sites_fractional": [["O", 0.6084, 0.2033, 0.9231], ["Ga", 0.8767, 0.1984, 0.1413], ["Ga", 0.4351, 0.8349, 0.1782], ["Nd", 0.9367, 0.9039, 0.0079], ["Ga", 0.9015, 0.8603, 0.3475], ["O", 0.8648, 0.434, 0.642], ["O", 0.777, 0.7906, 0.9737], ["Ga", 0.5054, 0.9059, 0.4938], ["O", 0.8201, 0.1526, 0.2826], ["O", 0.8869, 0.3592, 0.8871], ["Ga", 0.2335, 0.3764, 0.446], ["O", 0.7611, 0.3145, 0.1261], ["O", 0.9659, 0.9582, 0.4516], ["Ga", 0.0153, 0.6362, 0.825], ["O", 0.8391, 0.5905, 0.8075], ["O", 0.4574, 0.9131, 0.3433], ["O", 0.6228, 0.4116, 0.7742], ["O", 0.1601, 0.4958, 0.5214], ["O", 0.433, 0.7935, 0.0068], ["Ga", 0.2325, 0.0767, 0.0984], ["O", 0.0577, 0.5252, 0.2001], ["O", 0.8739, 0.3537, 0.4197], ["Ga", 0.7835, 0.3909, 0.7747], ["O", 0.5503, 0.7543, 0.5266], ["O", 0.7833, 0.2347, 0.7221], ["O", 0.2309, 0.9621, 0.4194], ["O", 0.0034, 0.6561, 0.658], ["Nd", 0.0908, 0.1195, 0.4478], ["O", 0.618, 0.3613, 0.3307], ["O", 0.9973, 0.6071, 0.9817], ["O", 0.385, 0.3045, 0.8202], ["Nd", 0.248, 0.3975, 0.9219], ["Nd", 0.2616, 0.6075, 0.662], ["Nd", 0.5077, 0.0245, 0.994], ["O", 0.7929, 0.5344, 0.234], ["O", 0.6405, 0.9831, 0.503], ["O", 0.9995, 0.2973, 0.1183], ["O", 0.8735, 0.0987, 0.0236], ["Nd", 0.8758, 0.4701, 0.0515], ["O", 0.5209, 0.1807, 0.6769], ["Ga", 0.2632, 0.884, 0.5769], ["Nd", 0.5042, 0.2874, 0.5062], ["O", 0.7768, 0.6083, 0.5054], ["O", 0.1157, 0.326, 0.3524], ["O", 0.3561, 0.7081, 0.2364], ["O", 0.574, 0.1456, 0.1579], ["Nd", 0.9574, 0.1699, 0.8547], ["Ga", 0.5234, 0.5354, 0.7411], ["O", 0.8919, 0.0016, 0.7806], ["Nd", 0.6616, 0.0158, 0.3], ["Nd", 0.4441, 0.5968, 0.045], ["Ga", 0.5373, 0.2757, 0.8035], ["O", 0.3978, 0.5576, 0.8366], ["O", 0.2254, 0.1313, 0.251], ["Nd", 0.4769, 0.8249, 0.7705], ["Nd", 0.0716, 0.3735, 0.6608], ["O", 0.6829, 0.5797, 0.0179], ["Ga", 0.644, 0.4703, 0.2158], ["O", 0.9948, 0.7315, 0.3547], ["O", 0.1446, 0.2548, 0.809], ["Nd", 0.3011, 0.1296, 0.732], ["Nd", 0.9867, 0.8764, 0.6615], ["O", 0.1111, 0.7843, 0.1165], ["O", 0.7451, 0.8158, 0.3686], ["O", 0.3198, 0.9479, 0.1693], ["Nd", 0.1815, 0.7961, 0.3087], ["Ga", 0.753, 0.2801, 0.3527], ["O", 0.1308, 0.519, 0.7963], ["O", 0.2485, 0.3769, 0.1239], ["Ga", 0.8464, 0.623, 0.6477], ["O", 0.3728, 0.4124, 0.3812], ["O", 0.6086, 0.6656, 0.7815], ["Ga", 0.7102, 0.7563, 0.5106], ["Ga", 0.8377, 0.2828, 0.5684], ["Nd", 0.7226, 0.7337, 0.1664], ["Ga", 0.7241, 0.6683, 0.8909], ["Ga", 0.3402, 0.0311, 0.3247], ["Ga", 0.6257, 0.2653, 0.0658], ["O", 0.3554, 0.9809, 0.8616], ["O", 0.1592, 0.9965, 0.6331], ["O", 0.3521, 0.1618, 0.0409], ["Nd", 0.7012, 0.0526, 0.6844], ["Ga", 0.1132, 0.3702, 0.202], ["O", 0.2409, 0.2582, 0.5561], ["O", 0.1259, 0.0145, 0.0024], ["Nd", 0.4434, 0.6153, 0.4058], ["O", 0.5398, 0.3977, 0.1044], ["O", 0.7967, 0.7915, 0.6384], ["O", 0.2815, 0.74, 0.4929], ["O", 0.8593, 0.8966, 0.1978], ["Ga", 0.1134, 0.6281, 0.0879], ["O", 0.0447, 0.7958, 0.8496], ["O", 0.2712, 0.7913, 0.7259], ["O", 0.978, 0.2076, 0.5929], ["O", 0.5987, 0.9597, 0.8226], ["Nd", 0.9381, 0.5395, 0.3846], ["O", 0.4068, 0.95, 0.6076], ["O", 0.4381, 0.1494, 0.3766], ["Nd", 0.2278, 0.8395, 0.938], ["Nd", 0.3995, 0.2725, 0.2104], ["O", 0.2485, 0.6038, 0.0129], ["O", 0.4583, 0.5157, 0.5967], ["O", 0.5853, 0.8866, 0.1567], ["O", 0.5609, 0.6051, 0.2381], ["O", 0.7045, 0.2205, 0.498]]}, "structure_after_r2scan": {"lattice_angstrom": [[11.619, 0.199, -0.413], [0.199, 11.331, 0.119], [-0.413, 0.119, 11.417]], "sites_fractional": [["O", 0.6022, 0.2015, 0.9337], ["Ga", 0.8723, 0.1954, 0.1386], ["Ga", 0.4349, 0.8504, 0.1964], ["Nd", 0.9427, 0.8965, 0.0046], ["Ga", 0.9053, 0.8576, 0.3514], ["O", 0.87, 0.4223, 0.6486], ["O", 0.7891, 0.7741, 0.9742], ["Ga", 0.4973, 0.8995, 0.4971], ["O", 0.8235, 0.1455, 0.2826], ["O", 0.8733, 0.34, 0.9079], ["Ga", 0.2286, 0.3701, 0.4458], ["O", 0.7537, 0.3247, 0.1407], ["O", 0.9468, 0.9607, 0.4652], ["Ga", 0.0579, 0.6322, 0.8271], ["O", 0.8078, 0.5632, 0.8065], ["O", 0.4414, 0.9349, 0.3433], ["O", 0.621, 0.4011, 0.7588], ["O", 0.1485, 0.493, 0.5147], ["O", 0.4503, 0.7931, 0.9848], ["Ga", 0.2397, 0.0909, 0.0749], ["O", 0.0558, 0.5302, 0.2031], ["O", 0.886, 0.3426, 0.4296], ["Ga", 0.7839, 0.3882, 0.7792], ["O", 0.5532, 0.7445, 0.5016], ["O", 0.7776, 0.2252, 0.7226], ["O", 0.2121, 0.9767, 0.4099], ["O", 0.9987, 0.6513, 0.6709], ["Nd", 0.0631, 0.1225, 0.4592], ["O", 0.6237, 0.3809, 0.3353], ["O", 0.0151, 0.5751, 0.9667], ["O", 0.3864, 0.3036, 0.7901], ["Nd", 0.2691, 0.3834, 0.9196], ["Nd", 0.2729, 0.596, 0.6504], ["Nd", 0.5011, 0.0282, 0.0002], ["O", 0.7997, 0.5479, 0.2335], ["O", 0.6368, 0.9658, 0.5191], ["O", 0.9886, 0.3001, 0.1212], ["O", 0.8756, 0.0922, 0.0238], ["Nd", 0.8746, 0.4762, 0.0499], ["O", 0.5279, 0.1693, 0.6692], ["Ga", 0.2541, 0.8777, 0.578], ["Nd", 0.5246, 0.3023, 0.5134], ["O", 0.7901, 0.6144, 0.5003], ["O", 0.1147, 0.3119, 0.347], ["O", 0.3514, 0.7219, 0.2363], ["O", 0.5663, 0.156, 0.1724], ["Nd", 0.9697, 0.1648, 0.8617], ["Ga", 0.524, 0.533, 0.7415], ["O", 0.8967, 0.9899, 0.7938], ["Nd", 0.6585, 0.0302, 0.3246], ["Nd", 0.4466, 0.6033, 0.039], ["Ga", 0.5395, 0.2659, 0.7964], ["O", 0.4044, 0.5479, 0.8375], ["O", 0.2469, 0.1428, 0.2299], ["Nd", 0.4668, 0.8318, 0.7826], ["Nd", 0.0717, 0.3717, 0.6592], ["O", 0.6732, 0.5768, 0.0203], ["Ga", 0.6501, 0.4843, 0.2096], ["O", 0.0117, 0.7329, 0.3777], ["O", 0.1498, 0.2529, 0.8141], ["Nd", 0.2995, 0.1312, 0.7207], ["Nd", 0.9849, 0.8731, 0.6675], ["O", 0.1076, 0.7825, 0.1118], ["O", 0.747, 0.8289, 0.3624], ["O", 0.3262, 0.9482, 0.1147], ["Nd", 0.1771, 0.8029, 0.3063], ["Ga", 0.7608, 0.286, 0.3441], ["O", 0.158, 0.5092, 0.7847], ["O", 0.2416, 0.3898, 0.1228], ["Ga", 0.8437, 0.6168, 0.6568], ["O", 0.3651, 0.4122, 0.3856], ["O", 0.5961, 0.6725, 0.7733], ["Ga", 0.7129, 0.7656, 0.506], ["Ga", 0.8366, 0.2687, 0.5762], ["Nd", 0.7199, 0.7466, 0.1611], ["Ga", 0.7144, 0.6637, 0.8885], ["Ga", 0.3294, 0.0592, 0.3497], ["Ga", 0.6162, 0.2726, 0.0735], ["O", 0.3499, 0.9873, 0.8599], ["O", 0.15, 0.9919, 0.6286], ["O", 0.3487, 0.1901, 0.0224], ["Nd", 0.7043, 0.0351, 0.7041], ["Ga", 0.1116, 0.3685, 0.1977], ["O", 0.2174, 0.2502, 0.5585], ["O", 0.1194, 0.0289, 0.9864], ["Nd", 0.4449, 0.6114, 0.3944], ["O", 0.5252, 0.4061, 0.1042], ["O", 0.7935, 0.7924, 0.6477], ["O", 0.2848, 0.7385, 0.4855], ["O", 0.8776, 0.8755, 0.1922], ["Ga", 0.121, 0.6211, 0.0855], ["O", 0.0584, 0.7928, 0.8562], ["O", 0.2678, 0.7811, 0.7227], ["O", 0.9786, 0.1918, 0.6198], ["O", 0.5972, 0.9616, 0.8391], ["Nd", 0.9454, 0.5406, 0.3874], ["O", 0.3975, 0.9471, 0.6035], ["O", 0.4381, 0.167, 0.3956], ["Nd", 0.2361, 0.8432, 0.9478], ["Nd", 0.3998, 0.2837, 0.2153], ["O", 0.2504, 0.6207, 0.003], ["O", 0.455, 0.5141, 0.5912], ["O", 0.5803, 0.9, 0.1684], ["O", 0.5616, 0.6204, 0.2323], ["O", 0.7086, 0.2074, 0.482]]}, "run_times": ["r²SCAN and HSE06 on the channel's crystal in our DFT code (8 atoms): 26 s on 16 vCPUs (Intel Xeon).", "melt, quench and vibrations of the glass with PET-MAD, 6 runs (105 atoms): 993 to 2,172 s each on 4 vCPUs (AMD EPYC, Intel Xeon).", "r²SCAN relaxation of the glass in our DFT code, 6 runs (105 atoms): 308 to 794 s each on 16 vCPUs (AMD EPYC, Intel Xeon).", "levels of the glass in our DFT code, once with HSE06 and twice with dielectric-dependent PBE0, 6 runs (105 atoms): 303 to 572 s each on 16 vCPUs (AMD EPYC, Intel Xeon).", "melt and quench of the insulator on the channel with PET-MAD, 10 runs (219 atoms): 493 to 1,803 s each on 16 vCPUs (AMD EPYC, Intel Xeon).", "r²SCAN relaxation of the stack in our DFT code, 10 runs (219 atoms): 179 to 443 s each on 16 vCPUs (Intel Xeon)."]}